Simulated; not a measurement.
{"formula": "Mg(NH3)2Cl2", "space_group": "C2/m", "property": "point defect", "of": {"defect": "interstitial H"}, "method": {"name": "r²SCAN+rVV10 supercell at one k-point, searched from several starting structures in PBEsol, corrected for its size, and set against HSE06's band edges", "program": "VASP 6.6.1, with our DFT code for the band edges and the permittivity, and pydefect 0.10.1 for the correction"}, "notes": ["Charges from +1 to −1 were calculated, in a supercell of 88 atoms whose images lie 10.9 Å apart. There, at one mean-value k-point, away from Γ, VASP relaxed eleven defect structures with PBEsol, and then, with r²SCAN+rVV10, the best at each charge that the defect held. A relaxation stops, often at its first step in the second functional, once it is predicted to gain under 4 meV more in the first or 8 meV in the second, and that gain is counted. One that runs out of steps may have up to 50 meV left. The size correction (after Kumagai and Oba) uses a static permittivity of 4.0 to 5.5 by axis.", "Only its likeliest places were calculated, so a lower one may have been missed. Only the nearest neighbours are listed, so longer bonds may be left out.", "The remaining notes are on the crystal's structure and ground state.", "The gap in r²SCAN+rVV10 is typically 20 to 30% too narrow, by our tests."], "caution": "Some of these results are doubtful; see the notes after them.", "structure": {"cell": {"a": 8.066, "b": 8.049, "c": 3.724, "beta": 90.97}, "sites": [["Mg", "2a", 0, 0, 0], ["N", "4i", 0.2654, 0, 0.0079], ["H", "4i", 0.316, 0, 0.7599], ["H", "8j", 0.1851, 0.3989, 0.8645], ["Cl", "4h", 0, 0.2162, 0.5]], "relaxed_in": "r²SCAN+rVV10", "starting_structure": "a calculated one from the Materials Project"}, "values": {"stable_charges": null, "transition_levels": null, "formation_energy_with_fermi_level_at_valence_band_top_eV": null, "formation_energy_with_fermi_level_in_mid_gap_eV": null}, "ground_state": {"method": "r²SCAN+rVV10", "program": "our DFT code", "energy_above_hull_meV_per_atom": 0, "magnetic_order": "none"}, "notes_on_the_results": {"notes": ["The band edges are HSE06's, by our DFT code, 6.4 eV apart. Aligned by the mean electrostatic potential, HSE06's valence-band top lies 0.62 eV below r²SCAN+rVV10's, and its conduction-band bottom 0.26 eV above r²SCAN+rVV10's, whose gap is 5.49 eV with the supercell's settings. Unless it is said below, a deep level stays put while those edges move, so its depth changes by that edge's shift.", "The defect's levels aren't settled, since at a charge of 0 the whole cell rearranged. Started from the same rearrangement, the perfect supercell falls by 0.14 eV in PBEsol, so at the search's rough settings the crystal itself isn't stable.", "The study goes on without counting those runs of the defect, so none of the numbers below is settled. As the Fermi level rises through the gap, the defect's charge goes from +1 to −1. (+1/−1) lies 4.29 eV above the valence-band top and 2.08 eV below the conduction-band bottom. It takes more than one electron at once (negative U), and there the charge 0 lies 0.98 eV higher.", "At a charge of +1, it has 1 N at 1.03 Å, and 2 H atoms have moved 0.6 to 0.7 Å away from it. At a charge of −1, it has 1 H at 0.75 Å, and one N atom has moved 1.0 Å away from it.", "Formation energy, not settled: 1.24 eV with the Fermi level in mid-gap (−1.95 eV at the valence-band top and 0.26 eV at the conduction-band bottom), with a chemical potential, counted from the element at 0 K, of −0.32 eV for H, in equilibrium with N₂ gas at 1000 K and 1 bar and solid MgCl₂ from the Materials Project. By these energies the crystal can't form from Cl₂, H₂ and N₂ at 1000 K and 1 bar (−1.20 eV for Cl, −0.71 eV for H and −1.03 eV for N), so the growth that needs the least of those gases is taken, whether or not it is the best. Where the energy is below zero, the defect would form until it had moved the Fermi level. From H₂ gas at 1000 K and 1 bar, whatever else that would form, H⁺ costs −1.56 eV with the Fermi level at the valence-band top.", "At a charge of 0 and −1 at least one starting structure didn't settle, or rearranged the whole cell, and is left out.", "These further numbers aren't settled. Another state at a charge of 0 isn't counted, since the whole cell rearranged. If it is counted, then by r²SCAN+rVV10's own states, at +1, 0 and −1, the uncounted state at a charge of 0 misses being stable by 0.53 eV. A rearranged cell's energy may include the 0.14 eV that the perfect supercell gains too.", "The remaining notes are on the crystal's structure and ground state.", "The crystal's relaxation began in space group C2 with 11 atoms in the primitive cell, and ended within 0.03 Å of the higher symmetry of space group C2/m."], "on_the_method": {"known_error": "This sort of defect wasn't checked systematically, but donors' levels deeper than 0.1 eV were 0.4 eV from measured ones on average, and anion vacancies' 0.6 eV; formation energies were 0.5 eV off for Schottky and Frenkel pairs, nearly all in halides, and a like calculation of neutral oxygen vacancies was 0.8 eV off."}}, "run_times": {"this_property": ["Our DFT code, r²SCAN single point, 2 runs (11 atoms): 6 s (72 k-points) and 12 s (320 k-points) on 4 vCPUs (Intel Xeon).", "Our DFT code, r²SCAN single point with band energies, 3 runs (11 atoms): from 7 s (72 k-points, bands at 5 k-points) to 11 s (72 k-points, bands at 151 k-points) on 4 vCPUs (Intel Xeon), summing to 27 s.", "Our DFT code, HSE06 single point (11 atoms, 54 k-points): 15 s on 16 vCPUs (Intel Xeon).", "Our DFT code, r²SCAN DFPT Γ-point phonons, permittivity and Born charges with their ground state (11 atoms, 72 k-points, further k-points of its own for the field's response): 19 s on 16 vCPUs (Intel Xeon).", "pydefect, finite-size charge corrections, 15 runs: 2 to 3 s each on 4 vCPUs, summing to 41 s.", "Its runs, timed or not, include those on the perfect crystal, and any on an element, but not those behind its hull of competing phases."]}}